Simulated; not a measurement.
{"material": "amorphous SiO₂/largely crystalline HfO₂ with an oxide layer of 75% P and 25% Sr", "family": "dipole layers between amorphous silica and largely crystalline hafnia", "design": {"dopant": "Sr", "codopant": "P", "share": 75}, "added_cations_1e14_per_cm2": {"P": 5.44, "Sr": 1.81}, "method": "Learned potentials made this structure. NEP89 quenched the two films, and PET-MAD relaxed them, and then, with every mass set to 25 u, melted the middle of the stack at 5000 K, held it at 3200 K for 4.5 ps, cooled it to 1400 K in 9 ps and then to 100 K, and relaxed it. r²SCAN at 500 eV (PAW, Γ point, dipole correction) then relaxed it for up to 12 steps, towards 0.12 eV/Å. Atoms tagged 0 stayed where the potentials put them, and those tagged 2 moved as one body. The undoped stacks' and crystalline oxides' values were calculated beforehand in the DFT code, with the same PAW files. A threshold shift is the vacuum step of a blank, which is the same stack with a layer of HfO₂, less this stack's. In trials with P alone, no chain of bonds joined the silica to the hafnia in 3 of 16 cells. The shift of such a cell is that of two separate faces with the oxide between them, and not of a bonded gate stack.", "check_against_measurements": "This method missed its check: for six elements, differences between mean shifts were 0.32 V off, where 0.25 was allowed and predicting no change gives 0.44. That supports a large change's direction, and not its size. The other quantities are unchecked. No measured shift was compared for P. Measured with Sr alone, in other stacks: the most negative of five caps of unknown dose (Kirsch et al., Applied Physics Letters, 2008), whose shifts were 0.25 to 0.6 V in size (Sivasubramani et al., VLSI Symposium 2007).", "limits": "There is no silicon channel, gate metal or fixed charge, and the layer was put at the interface by hand. The potentials have no explicit long-range electrostatics. PET-MAD's energies favour large dipoles more than r²SCAN's do, so it probably exaggerates differences between layers. The slab's free faces can set its gap. The melt's height is fixed by an assumed volume for each oxide, which the added thickness mostly repeats.", "note": "This is one small glass. Its step scatters from glass to glass by 0.6 to 1.2 V, depending on the layer, so only the mean of many is a prediction. A state's shares are as the DFT code divides it among the atoms, and another division would give other shares.", "zero_of_the_shifts": "The blank only adds HfO₂ to HfO₂, which should shift nothing, yet its vacuum step lies 0.26 ± 0.05 V from that of the stack with no layer, for an unknown cause. So the zero of these shifts is unsure by about that much, and those from the blank were mostly more negative than the measured ones.", "threshold_shift_of_all_cells_V": {"mean": -0.526, "standard_error": 0.096, "cells": 126, "mean_from_the_stack_with_no_layer": -0.262}, "r2SCAN": {"vacuum_step_hafnia_less_silica_eV": -2.257, "slab_gap_eV": 3.686, "highest_filled_state_shares": {"Si": 0.0, "O": 0.95, "Hf": 0.0, "P": 0.03, "Sr": 0.01}, "lowest_empty_state_shares": {"Si": 0.0, "O": 0.39, "Hf": 0.61, "P": 0.0, "Sr": 0.0}, "threshold_shift_V": -0.145, "largest_force_left_eV_per_angstrom": 2.16, "dopants": {"P": {"effective_coordination_number": 3.88, "oxygen_bond_angstrom": 1.536, "share_of_its_oxygens_on_Si": 0.14, "share_of_its_oxygens_on_Hf": 0.55}, "Sr": {"effective_coordination_number": 5.06, "oxygen_bond_angstrom": 2.452, "share_of_its_oxygens_on_Si": 0.0, "share_of_its_oxygens_on_Hf": 0.33}}, "Si_O_Si_bridges": 44, "oxygens_on_one_Si": 8, "O_O_bonds": 0}, "structure_from_the_learned_potentials": {"cell_angstrom": [10.5, 10.5, 30.0], "elements": "Si O O O O O Si Si Si O O Si O O O O Si O Si O O Si Si O O O Si O O Si O O Si Si O Si O Si O O Si Si Si O O O O O Si O O O O O O O O O Si O O O Si O Si O Si O O O Si O Hf Hf Hf O O O O O O O O O O O O Hf Hf Hf O O Hf Hf Hf O Hf Hf O Hf Hf O O O O O Hf O O O Hf Hf O Hf O O O Hf O Hf O O O O O O O O Hf O O O O O O Hf Hf Hf O Hf O O O O O O P O O O O O O Sr O P O P P P O O O O P O Sr O O", "tags": "1110001011101001010110000001010001111000110010010101001010110110100101012222112221122111111211222121212111221111211122122111122222122121222111221111111111111111111111111", "positions_angstrom": [[9.892, 5.77, 11.172], [9.104, 5.31, 9.821], [4.212, 10.183, 9.704], [1.648, 9.165, 5.583], [3.771, 7.743, 5.205], [7.476, 1.032, 5.846], [2.734, 2.277, 12.132], [8.667, 5.42, 8.259], [9.101, 8.449, 12.68], [2.122, 9.343, 11.206], [5.827, 3.924, 10.925], [5.131, 8.196, 5.992], [1.418, 8.058, 16.042], [7.151, 5.95, 8.139], [3.136, 3.356, 7.148], [7.484, 8.695, 12.399], [9.757, 3.975, 6.237], [9.605, 4.59, 12.259], [4.71, 3.02, 7.12], [3.892, 2.102, 11.006], [2.058, 4.409, 9.212], [0.182, 9.459, 6.199], [2.316, 7.725, 5.902], [6.136, 0.165, 7.868], [9.752, 8.157, 5.862], [8.655, 4.036, 7.426], [6.038, 0.501, 6.309], [9.399, 7.209, 11.668], [9.465, 2.635, 5.432], [2.182, 4.85, 10.76], [4.958, 1.707, 6.182], [1.26, 6.576, 5.482], [10.224, 6.617, 6.047], [3.621, 9.044, 10.709], [1.625, 1.096, 12.277], [5.271, 2.531, 10.256], [9.352, 8.203, 14.225], [5.891, 5.716, 7.15], [1.317, 1.88, 8.45], [0.708, 3.971, 6.954], [5.819, 10.393, 9.425], [5.227, 5.311, 11.542], [0.189, 0.71, 8.609], [9.818, 6.382, 7.618], [9.551, 8.86, 16.893], [0.458, 9.828, 7.775], [9.933, 0.17, 5.483], [6.243, 1.221, 10.304], [9.016, 1.282, 6.2], [1.902, 3.548, 11.641], [6.062, 6.858, 5.976], [0.139, 0.383, 10.164], [9.345, 1.273, 7.82], [4.539, 5.926, 8.042], [3.548, 7.667, 9.848], [2.402, 7.455, 7.512], [10.143, 9.668, 12.293], [9.585, 5.311, 5.309], [0.877, 10.35, 11.516], [3.667, 5.394, 11.131], [4.741, 8.423, 7.563], [4.768, 8.796, 11.859], [9.053, 9.208, 18.338], [5.104, 2.772, 8.665], [6.274, 8.275, 11.41], [5.697, 9.625, 5.486], [1.774, 3.389, 8.019], [1.006, 5.921, 10.989], [5.662, 4.224, 6.551], [6.106, 6.638, 11.211], [3.788, 7.325, 8.318], [6.562, 9.052, 9.988], [4.275, 4.522, 24.355], [7.775, 9.774, 24.373], [6.025, 1.858, 23.258], [7.775, 0.742, 22.981], [0.563, 5.741, 16.987], [5.538, 10.185, 17.735], [6.026, 8.48, 24.742], [4.276, 3.269, 22.77], [7.779, 8.524, 22.788], [5.44, 4.49, 20.175], [6.612, 7.936, 15.971], [6.023, 5.669, 24.788], [6.022, 0.423, 24.794], [2.746, 5.738, 18.353], [4.386, 0.415, 20.09], [0.848, 8.382, 20.56], [4.339, 8.983, 20.73], [6.291, 0.573, 19.314], [2.724, 7.27, 21.103], [4.275, 0.742, 22.973], [7.471, 3.697, 20.615], [1.04, 3.409, 20.64], [4.274, 9.776, 24.37], [0.774, 0.743, 22.974], [0.775, 4.523, 24.36], [9.427, 1.632, 18.843], [4.277, 8.521, 22.786], [4.949, 8.445, 17.111], [7.773, 4.522, 24.358], [7.484, 2.468, 18.988], [2.525, 0.426, 24.791], [3.782, 2.365, 18.754], [7.914, 5.521, 20.231], [2.458, 1.985, 21.167], [2.526, 7.112, 23.267], [9.521, 3.23, 24.734], [9.471, 2.749, 20.756], [0.939, 1.957, 19.186], [4.027, 5.998, 19.949], [2.577, 0.78, 19.01], [9.528, 8.482, 24.744], [7.654, 7.468, 20.594], [6.099, 2.068, 21.114], [3.596, 9.201, 15.92], [7.776, 5.997, 22.975], [9.524, 1.86, 23.262], [0.578, 4.825, 19.305], [9.526, 7.113, 23.268], [2.527, 5.67, 24.788], [5.651, 7.114, 21.106], [6.423, 9.474, 20.472], [9.591, 7.479, 21.213], [2.316, 9.749, 20.403], [2.526, 3.23, 24.726], [0.77, 3.27, 22.776], [9.526, 0.425, 24.795], [2.525, 1.859, 23.256], [7.774, 3.27, 22.773], [1.961, 10.196, 17.431], [9.525, 5.67, 24.788], [0.776, 5.995, 22.974], [10.186, 9.737, 19.442], [0.775, 8.52, 22.786], [10.049, 7.234, 15.805], [0.775, 9.777, 24.369], [6.026, 7.112, 23.266], [6.024, 3.228, 24.727], [4.248, 2.889, 20.58], [2.854, 4.482, 20.701], [5.819, 6.414, 17.66], [4.276, 5.995, 22.97], [2.525, 8.482, 24.74], [4.222, 7.972, 18.994], [9.77, 5.687, 14.479], [4.862, 5.534, 14.632], [3.56, 2.468, 13.525], [9.562, 2.269, 17.106], [1.524, 10.293, 14.928], [6.285, 5.397, 15.404], [0.874, 7.262, 18.936], [8.251, 6.105, 16.679], [7.57, 3.23, 16.109], [8.147, 0.086, 18.422], [2.07, 9.448, 16.022], [9.04, 3.263, 14.292], [4.023, 2.729, 15.016], [1.207, 5.868, 18.338], [10.002, 4.346, 13.791], [0.922, 3.896, 13.965], [3.952, 4.372, 15.126], [5.283, 5.161, 13.19], [4.289, 6.845, 14.928], [6.818, 6.516, 16.502], [2.993, 2.237, 15.955], [0.656, 1.946, 15.302], [8.093, 8.02, 18.821], [5.465, 2.384, 15.201]]}, "structure_after_r2SCAN": {"cell_angstrom": [10.5, 10.5, 30.0], "elements": "Si O O O O O Si Si Si O O Si O O O O Si O Si O O Si Si O O O Si O O Si O O Si Si O Si O Si O O Si Si Si O O O O O Si O O O O O O O O O Si O O O Si O Si O Si O O O Si O Hf Hf Hf O O O O O O O O O O O O Hf Hf Hf O O Hf Hf Hf O Hf Hf O Hf Hf O O O O O Hf O O O Hf Hf O Hf O O O Hf O Hf O O O O O O O O Hf O O O O O O Hf Hf Hf O Hf O O O O O O P O O O O O O Sr O P O P P P O O O O P O Sr O O", "tags": "1110001011101001010110000001010001111000110010010101001010110110100101012222112221122111111211222121212111221111211122122111122222122121222111221111111111111111111111111", "positions_angstrom": [[9.84, 5.75, 11.135], [9.098, 5.231, 9.798], [4.156, 10.164, 9.679], [1.648, 9.165, 5.583], [3.771, 7.743, 5.205], [7.476, 1.032, 5.846], [2.613, 2.225, 12.041], [8.667, 5.42, 8.259], [9.016, 8.328, 12.666], [2.063, 9.334, 11.208], [5.652, 3.889, 11.063], [5.131, 8.196, 5.992], [0.849, 7.6, 16.106], [7.151, 5.95, 8.139], [3.136, 3.356, 7.148], [7.407, 8.651, 12.433], [9.757, 3.975, 6.237], [9.54, 4.587, 12.226], [4.71, 3.02, 7.12], [3.684, 2.103, 10.827], [1.987, 4.376, 9.244], [0.182, 9.459, 6.199], [2.316, 7.725, 5.902], [6.136, 0.165, 7.868], [9.752, 8.157, 5.862], [8.655, 4.036, 7.426], [6.038, 0.501, 6.309], [9.273, 7.183, 11.54], [9.465, 2.635, 5.432], [2.098, 4.833, 10.779], [4.958, 1.707, 6.182], [1.26, 6.576, 5.482], [10.224, 6.617, 6.047], [3.563, 9.041, 10.701], [1.481, 1.076, 12.247], [5.154, 2.526, 10.26], [9.239, 7.774, 14.149], [5.891, 5.716, 7.15], [1.317, 1.88, 8.45], [0.708, 3.971, 6.954], [5.765, 10.391, 9.422], [5.075, 5.331, 11.586], [0.189, 0.71, 8.609], [9.818, 6.382, 7.618], [8.916, 8.306, 16.99], [0.458, 9.828, 7.775], [9.933, 0.17, 5.483], [6.124, 1.215, 10.346], [9.016, 1.282, 6.2], [1.834, 3.581, 11.74], [6.062, 6.858, 5.976], [0.065, 0.332, 10.156], [9.345, 1.273, 7.82], [4.539, 5.926, 8.042], [3.52, 7.666, 9.843], [2.402, 7.455, 7.512], [10.076, 9.554, 12.329], [9.585, 5.311, 5.309], [0.772, 10.287, 11.516], [3.564, 5.421, 11.062], [4.741, 8.423, 7.563], [4.699, 8.796, 11.866], [8.415, 8.698, 18.445], [5.104, 2.772, 8.665], [6.2, 8.26, 11.422], [5.697, 9.625, 5.486], [1.774, 3.389, 8.019], [0.948, 5.93, 11.005], [5.662, 4.224, 6.551], [6.015, 6.613, 11.242], [3.788, 7.325, 8.318], [6.504, 9.051, 10.01], [3.378, 3.781, 24.442], [6.878, 9.034, 24.46], [5.128, 1.117, 23.345], [6.878, 0.002, 23.068], [-0.012, 5.156, 16.888], [5.006, 9.535, 17.851], [5.13, 7.74, 24.829], [3.379, 2.528, 22.857], [6.882, 7.783, 22.875], [4.497, 3.816, 20.283], [6.086, 7.606, 16.196], [5.126, 4.929, 24.875], [5.125, -0.317, 24.881], [2.036, 5.017, 18.399], [3.564, -0.244, 20.012], [0.038, 7.555, 20.682], [3.537, 8.338, 20.806], [5.584, -0.066, 19.44], [1.872, 6.515, 21.207], [3.378, 0.001, 23.06], [6.527, 3.137, 20.707], [0.155, 2.746, 20.692], [3.378, 9.036, 24.457], [-0.122, 0.002, 23.061], [-0.122, 3.783, 24.447], [8.466, 1.536, 18.643], [3.381, 7.781, 22.874], [4.24, 7.887, 17.18], [6.877, 3.781, 24.446], [6.487, 1.971, 19.047], [1.628, -0.314, 24.878], [2.552, 1.752, 18.904], [6.917, 4.954, 20.22], [1.533, 1.266, 21.275], [1.63, 6.371, 23.354], [8.625, 2.489, 24.82], [8.541, 2.484, 20.678], [-0.146, 1.188, 19.38], [3.155, 5.331, 20.076], [1.547, 0.06, 19.309], [8.631, 7.742, 24.831], [6.8, 6.887, 20.636], [5.2, 1.392, 21.194], [2.929, 8.914, 16.123], [6.879, 5.257, 23.062], [8.628, 1.12, 23.349], [-0.171, 3.955, 19.083], [8.63, 6.372, 23.355], [1.63, 4.93, 24.875], [4.78, 6.468, 21.192], [5.62, 8.852, 20.637], [8.72, 6.719, 21.3], [1.53, 8.994, 20.675], [1.63, 2.49, 24.813], [-0.126, 2.529, 22.863], [8.629, -0.315, 24.882], [1.628, 1.118, 23.344], [6.878, 2.53, 22.86], [1.147, 9.639, 17.61], [8.628, 4.93, 24.875], [-0.12, 5.254, 23.061], [9.592, 8.881, 19.56], [-0.121, 7.78, 22.873], [9.509, 6.779, 15.846], [-0.122, 9.036, 24.456], [5.129, 6.372, 23.354], [5.127, 2.488, 24.814], [3.322, 2.193, 20.636], [1.935, 3.817, 20.837], [5.278, 5.966, 17.772], [3.38, 5.254, 23.056], [1.628, 7.742, 24.827], [3.423, 7.355, 19.056], [8.901, 5.059, 14.634], [4.44, 5.395, 14.706], [3.573, 2.259, 13.347], [8.887, 2.057, 16.891], [0.836, 9.955, 15.138], [5.83, 5.2, 15.46], [0.086, 6.425, 19.035], [7.734, 5.742, 16.855], [7.516, 3.311, 15.388], [7.647, -0.323, 18.626], [1.392, 9.043, 16.173], [9.092, 2.65, 13.754], [3.846, 2.508, 14.877], [0.495, 5.127, 18.309], [9.761, 4.08, 13.702], [0.707, 4.0, 14.118], [3.585, 4.132, 14.954], [4.92, 5.375, 13.236], [3.768, 6.593, 15.225], [6.318, 6.192, 16.695], [2.794, 1.894, 15.713], [0.42, 1.802, 15.368], [7.328, 7.613, 18.928], [5.294, 2.315, 15.158]]}, "run_times": ["melt and quench of 2 cells with the learned potential PET-MAD, 64 runs (169 atoms): 3,320 to 8,867 s each on 4 vCPUs (AMD EPYC).", "r²SCAN relaxation, 127 runs (169 atoms): 142 to 1,340 s each on 16 vCPUs (AMD EPYC, Intel Xeon).", "HSE06 single point, 4 runs (169 atoms): 420 to 1,516 s each on 16 vCPUs (AMD EPYC, Intel Xeon)."]}